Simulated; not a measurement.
{"formula": "Zr6ZnGa2", "space_group": "P-62m", "property": "Bader charges", "method": {"name": "r²SCAN, with Bader's analysis of the density", "program": "our DFT code", "known_error": "In our tests on over 100 crystals, our DFT code's and VASP's mean charges of an element differed by 0.01 e in the median, and by about 0.3 e at most, in perchlorates, where our DFT code's match a calculation with all the electrons."}, "notes": ["Sites are numbered by element in the order of the structure's list, and are given only where an element's atoms differ by 0.05 e or more.", "A Bader charge is not an oxidation state: in a salt it's usually smaller, and in an alloy it also counts how the atoms share the space.", "Our own script averages the atoms' charges, and gives any maximum of the density on a bond between two like atoms of a non-metal or metalloid to those atoms.", "Electrons between the atoms, as in an electride, count as an atom's unless the density has a maximum there."], "caution": "The crystal's structure or ground state is in some doubt; see the notes after the results.", "values": {"mean_charges_e": {"Zr": 0.89, "Zn": -1.83, "Ga": -1.75}, "charges_of_unlike_sites_e": {"Zr1": 0.94, "Zr2": 0.83}, "mean_basin_volumes_Å3": {"Zr": 18.7, "Zn": 22.5, "Ga": 25.0}}, "structure": {"cell": {"a": 7.612, "c": 3.683}, "sites": [["Zr", "3f", 0.4029, 0, 0], ["Zr", "3g", 0.7348, 0, 0.5], ["Zn", "1a", 0, 0, 0], ["Ga", "2d", "1/3", "2/3", 0.5]], "relaxed_in": "r²SCAN", "starting_structure": "a calculated one from the Alexandria database"}, "ground_state": {"method": "r²SCAN", "program": "our DFT code", "energy_above_hull_meV_per_atom": 54, "magnetic_order": "antiferromagnetic"}, "notes_on_the_results": {"notes": ["The remaining notes are on the crystal's structure and ground state.", "DFT often gives a metal weak moments that the real one lacks, so this one's may not be real."]}, "run_times": {"this_property": ["Our DFT code, r²SCAN single point with Bader charges (18 atoms, 7×7×7 k-mesh, spin-polarised): 2.2 min on 16 vCPUs (AMD EPYC)."]}}